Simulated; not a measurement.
{"formula": "KCdSb", "space_group": "P4/nmm", "property": "point defect", "of": {"defect": "Li on Cd's site"}, "method": {"name": "HSE06 supercell at one k-point, with the atoms held where r²SCAN+rVV10 left them after a search in PBEsol, and corrected for its size", "program": "VASP 6.6.1, with our DFT code for the band gap and the permittivities, and pydefect 0.10.1 for the correction", "known_error": "Only two deep acceptors' levels were checked, which were 0.06 and 0.13 eV deeper than measured; those tests had no host whose gap r²SCAN closes."}, "notes": ["Charges from +1 to −1 were calculated, in a supercell of 48 atoms whose images lie 12.6 Å apart. There, at one mean-value k-point, away from Γ, VASP relaxed eight defect structures with PBEsol, and then, with r²SCAN+rVV10, the best at each charge that the defect held. A relaxation stops, often at its first step in the second functional, once it is predicted to gain under 4 meV more in the first or 8 meV in the second, and that gain is counted. One that runs out of steps may have up to 50 meV left. The size correction (after Kumagai and Oba) uses a static permittivity of 9.7 to 19.0 by axis, from our DFT code's perturbation theory with r²SCAN. That functional gives this crystal a direct gap of only 0.08 eV, so the permittivity is a rough one, from a coarse k-mesh that avoids the points of high symmetry.", "Only the nearest neighbours are listed, so longer bonds may be left out.", "A shallow level's depth isn't the hybrid's own, since the model takes its mass and permittivity from the study in r²SCAN.", "The remaining notes are on the crystal's structure and ground state.", "A real form can lie above another if it is made at high pressure or temperature. DFT can also misrank two forms, as r²SCAN puts rutile above anatase, and hcp Co above bcc."], "caution": "Some of these results are doubtful; see the notes after them.", "structure": {"origin_choice": 2, "cell": {"a": 4.786, "c": 8.218}, "sites": [["K", "2c", 0.25, 0.25, 0.3431], ["Cd", "2a", 0.75, 0.25, 0], ["Sb", "2c", 0.25, 0.25, 0.7877]], "relaxed_in": "r²SCAN+rVV10", "starting_structure": "a calculated one from the Materials Project"}, "values": {"host_band_gap_eV": 0.37, "stable_charges": [0, -1], "transition_levels": [{"charges": "0/-1", "above_valence_band_eV": 0.03, "below_conduction_band_eV": 0.34, "kind": "shallow acceptor"}]}, "ground_state": {"method": "r²SCAN+rVV10", "program": "our DFT code", "energy_above_hull_meV_per_atom": 6, "magnetic_order": "none"}, "notes_on_the_results": {"notes": ["VASP then ran HSE06 on two of the defect's structures and on the perfect cell, with the atoms held. Those are the states that were stable in r²SCAN or might become so, and the hybrid hasn't tested any other charge. The valence-band top is the perfect cell's highest level, moved by r²SCAN's step from its k-point to the true top, and the gap of 0.4 eV is HSE06's by our DFT code. Spin–orbit coupling is left out, and may narrow that gap by up to a few tenths of an eV.", "As the Fermi level rises through the gap, the defect's charge goes from 0 to −1. (0/−1) is shallow: no deeper state of its hole was found, and a hydrogen-like model with a calculated band mass of 0.51 free-electron masses binds it by roughly 0.03 eV. No positive state was found to be stable in the gap.", "Counting from the valence-band top, the study from r²SCAN+rVV10's energies, in the same gap, has (0/−1) shallow, about 0.03 eV from the valence-band top by a hydrogen-like model.", "At a charge of −1, it has 4 Sb at 2.95 to 2.99 Å and 4 Cd at 3.28 to 3.31 Å, where Cd had 4 Sb at 2.96 Å and 4 Cd at 3.38 Å.", "In HSE06 some of the charge is in a band at a charge of 0, so that state is left out.", "These further numbers aren't settled. A state at a charge of 0 isn't counted, since some of the charge is in a band. If it is counted, then by HSE06's own states, at 0 and −1, (0/−1) lies 0.24 eV inside the valence band. The energy of so spread a hole depends on the cell. At its one k-point, the perfect crystal's highest filled level lies 0.48 eV below the valence-band top, and the hole gains up to 0.09 eV by exchange with itself.", "In r²SCAN+rVV10 the crystal's bands meet or nearly do, so its step to the valence-band top is rough.", "The remaining notes are on the crystal's structure and ground state.", "The crystal lies 6 meV per atom above another structure of this formula, one built by analogy with a form of NaCdSb, in space group Pnma.", "In r²SCAN+rVV10, a gap as narrow as this crystal's is often half the real one, or less."]}, "run_times": {"this_property": ["Our DFT code, r²SCAN single point, 2 runs (6 atoms): 9 s (75 k-points) and 17 s (486 k-points) on 4 vCPUs.", "Our DFT code, r²SCAN single point with band energies, 4 runs (6 atoms, 256 k-points): from 11 s (bands at 4 k-points) to 20 s (bands at 126 k-points) on 4 vCPUs (AMD EPYC), summing to 58 s.", "Our DFT code, HSE06 single point with band energies, 6 runs (6 atoms, 72 k-points): from 50 s (bands at 3 k-points) to 77 s (bands at 6 k-points) on 16 vCPUs (AMD EPYC), summing to 6.1 min.", "Our DFT code, r²SCAN single point with band energies (6 atoms, 108 k-points, bands at 4 k-points): 6 s on 4 vCPUs (AMD EPYC).", "Our DFT code, r²SCAN DFPT permittivity and Born charges with their ground state (6 atoms, 75 k-points): 4.0 min on 4 vCPUs (AMD EPYC).", "Our DFT code, r²SCAN DFPT Γ-point phonons with their ground state (6 atoms, 75 k-points): 8.1 min on 4 vCPUs (AMD EPYC).", "pydefect, finite-size charge corrections, 8 runs: 2 s each on 4 vCPUs, summing to 16 s.", "Its runs, timed or not, include those on the perfect crystal, and the semilocal search for the defect's structures."]}}